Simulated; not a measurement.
{"formula": "SrRh12Si6", "space_group": "R-3m", "property": "Bader charges", "method": {"name": "r²SCAN, with Bader's analysis of the density", "program": "our DFT code", "known_error": "In our tests on over 100 crystals, our DFT code's and VASP's mean charges of an element differed by 0.01 e in the median, and by about 0.3 e at most, in perchlorates, where our DFT code's match a calculation with all the electrons."}, "notes": ["Sites are numbered by element in the order of the structure's list, and are given only where an element's atoms differ by 0.05 e or more.", "A Bader charge is not an oxidation state: in a salt it's usually smaller, and in an alloy it also counts how the atoms share the space.", "Our own script averages the atoms' charges, and gives any maximum of the density on a bond between two like atoms of a non-metal or metalloid to those atoms.", "Electrons between the atoms, as in an electride, count as an atom's unless the density has a maximum there."], "structure": {"cell": {"a": 11.003, "c": 8.265}, "sites": [["Sr", "3a", 0, 0, 0], ["Rh", "18g", 0.3678, 0, 0.5], ["Rh", "18h", 0.0864, 0.9136, 0.3606], ["Si", "18h", 0.1455, 0.8545, 0.6123]], "relaxed_in": "r²SCAN", "starting_structure": "a calculated one from the Alexandria database"}, "values": {"mean_charges_e": {"Sr": 1.49, "Rh": -0.67, "Si": 1.1}, "charges_of_unlike_sites_e": {"Rh1": -0.87, "Rh2": -0.47}, "mean_basin_volumes_Å3": {"Sr": 19.3, "Rh": 17.6, "Si": 9.7}}, "ground_state": {"method": "r²SCAN", "program": "our DFT code", "energy_above_hull_meV_per_atom": 15, "magnetic_order": "none"}, "run_times": {"this_property": ["Our DFT code, r²SCAN single point with Bader charges (19 atoms, 7×7×7 k-mesh): 26 s on 16 vCPUs (AMD EPYC)."]}}